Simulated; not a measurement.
{"formula": "Tl2MoO4", "space_group": "P-3m1", "property": "relaxed structure and formation energy", "method": {"name": "r²SCAN", "program": "our DFT code", "known_error": "On oxides and halides in our tests, it missed measured formation enthalpies by 0.07 eV per atom and volumes by 1% on average. Its competing phases and elements may have used any of our builds. Put on one zero, their energies agreed within 0.13 meV per atom in nine of ten, but about one magnetic run in fifty ended in another state."}, "notes": ["A learned potential took the relaxation's first steps, and DFT finished it. No distortion of lower symmetry was looked for, except any that an order of spins or orbitals brings, so the crystal may be unstable against one.", "The values with spin–orbit coupling rest on a further run, with no atom moved. All the others leave it out. In our tests on six compounds, our DFT code and VASP differed by 0.01 eV per atom on average in the coupling's effect on the formation energy.", "The hull is built from a list of measured and predicted phases of these elements, in the same method. Most of those were relaxed by a learned potential and then loosely by DFT, which in a few left the potential's cell as it was.", "In our tests the cohesive energies of 22 transition metals missed by 0.4 eV per atom on average, and a compound carries its elements' errors in proportion.", "Without spin–orbit coupling, which lowers free atoms of Tl, Pb, Bi and Po, the cohesive energy is too high.", "A label such as Tl1 counts that element's sites, in the structure's order.", "The formation energy is relative to hcp Tl, bcc Mo and O₂ molecules.", "A real form can lie above another if it is made at high pressure or temperature. DFT can also misrank two forms, as r²SCAN puts rutile above anatase, and hcp Co above bcc.", "In a wide-gap oxide of Ti, V, Nb, Ta, Mo or W, the gap in r²SCAN is typically 0 to 15% below the measured edge of absorption, by our tests.", "With spin–orbit coupling a gap in r²SCAN is usually too narrow, so it needn't be nearer the real one than the gap without."], "caution": "Some of these results are doubtful; see the notes after them.", "structure": {"cell": {"a": 6.191, "c": 8.336}, "sites": [["Tl", "1a", 0, 0, 0], ["Tl", "1b", 0, 0, 0.5], ["Tl", "2d", "1/3", "2/3", 0.1821], ["Mo", "2d", "1/3", "2/3", 0.6832], ["O", "2d", "1/3", "2/3", 0.4702], ["O", "6i", 0.1786, 0.8214, 0.7566]], "relaxed_in": "r²SCAN", "before_relaxation": {"source": "a calculated one from the Materials Project", "space_group": "P-3m1", "cell": {"a": 6.182, "c": 8.31}, "sites": [["Tl", "1a", 0, 0, 0], ["Tl", "1b", 0, 0, 0.5], ["Tl", "2d", "1/3", "2/3", 0.1802], ["Mo", "2d", "1/3", "2/3", 0.6833], ["O", "2d", "1/3", "2/3", 0.4698], ["O", "6i", 0.1784, 0.8216, 0.757]]}}, "values": {"formation_energy_eV_per_atom": -1.666, "energy_above_hull_meV_per_atom": 9, "cohesive_energy_eV_per_atom": 4.69, "band_gap_eV": 3.43, "gap_is_direct": false, "least_direct_gap_eV": 3.61, "density_g_per_cm3": 6.83, "volume_Å3_per_atom": 19.76, "magnetic_order": "none", "formation_energy_with_spin_orbit_eV_per_atom": -1.614, "band_gap_with_spin_orbit_eV": 3.26, "least_direct_gap_with_spin_orbit_eV": 3.43, "dimensions_of_bonding": 3, "is_polar": false, "nearest_neighbours_Å": {"Mo–O": 1.77, "Tl–O": 2.4}, "neighbours": {"Tl1": "6 O at 2.79 Å", "Tl2": "6 O at 2.87 Å", "Tl3": "1 O at 2.40 Å [6 more O at 3.14 Å]", "Mo": "4 O (3 at 1.77 and 1 at 1.78 Å) [MoO₄ tetrahedron]", "O1": "1 Mo at 1.78 Å and 1 Tl at 2.40 Å (Mo–O–Tl 180°)", "O2": "1 Mo at 1.77 Å and 2 Tl at 2.79 and 2.87 Å"}, "shortest_distances_of_other_pairs_Å": {"Tl–Mo": 3.75, "Tl–Tl": 3.88}, "lowest_mixture_of_other_formulas": [{"formula": "Tl2Mo2O7", "space_group": "P-1", "share_of_atoms": 0.786, "formation_energy_eV_per_atom": -1.844, "structure_is_by_analogy": true}, {"formula": "Tl2O", "space_group": "R-3m", "share_of_atoms": 0.214, "formation_energy_eV_per_atom": -0.664, "structure_is_from": "the Materials Project"}], "energy_above_that_mixture_meV_per_atom": -75}, "measured": ["Measured: volume 19.68 Å³/atom (350 K, diffraction)."], "notes_on_the_results": {"notes": ["In a separate calculation of its elastic constants at 0 K, a strain lowered the structure's energy, so it came out mechanically unstable. These values are for it undistorted.", "Through their 6 O, Tl1 and Tl2 each share faces with 2 Tl, and corners with 6 Mo. Through its 1 O, Tl3 shares a corner with 1 Mo. Through its 4 O, Mo shares corners with 7 Tl.", "The crystal lies 9 meV per atom above another structure of this formula, a measured one (COD 2103606) in space group C2. That structure has a formation energy of −1.676 eV per atom and 19.5 Å³ per atom, and is listed with 14 atoms in its primitive cell. On its own mesh of k-points, that structure's gap is 3.5 eV in r²SCAN.", "The relaxed crystal is itself among the listed phases, one from the Materials Project, and the Materials Project or the COD lists a sample in its space group.", "No moments survive from a start with parallel spins.", "The band gap is indirect, from Γ to L. The least direct gap lies at a point near k = (0.5, 0, 0.33). Here k is in the reciprocal axes of the conventional cell."]}, "run_times": {"relaxation_and_ground_state": ["Our DFT code, r²SCAN single point, 2 runs (14 atoms, 36 k-points): 7 s and 11 s (spin-polarised) on 4 vCPUs (AMD EPYC).", "Our DFT code, r²SCAN relaxation (14 atoms, 36 k-points, 7 steps): 14 s on 4 vCPUs (AMD EPYC).", "Our DFT code, r²SCAN relaxation (14 atoms, 144 k-points, 2 steps): 6 s on 16 vCPUs (AMD EPYC).", "Our DFT code, r²SCAN single point with band energies, 3 runs (14 atoms, 36 k-points): from 9 s (bands at 12 k-points) to 17 s (bands at 46 k-points) on 4 vCPUs (AMD EPYC), summing to 37 s.", "Our DFT code, r²SCAN+SOC single point with band energies, 2 runs (14 atoms, 36 k-points): 9 s (bands at 11 k-points) and 11 s (with a search for the band edges over many further k-points) on 16 vCPUs (AMD EPYC).", "Together these used 12 vCPU-minutes."]}}